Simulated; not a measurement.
{"formula": "Cr4Al13Si4", "space_group": "F-43m", "property": "orbital make-up of the electronic states", "method": {"name": "r²SCAN, with Löwdin's projections of the states", "program": "our DFT code", "known_error": "In our tests on 61 crystals, our DFT code and VASP agreed within 0.05 eV on a centre and 1 point on a share nine times in ten, but another choice of orbitals often changes a share by 10 to 60% of itself, and typically moves a centre by 0.1 eV, or by 0.3 for an early metal's d and 0.7 for a metal's p."}, "notes": ["Our DFT code projects the states on free atoms' orbitals, made orthogonal by Löwdin's method, and our own script averages over energy, so counts and shares are approximate.", "A shell's centre is the mean energy of the middle 80% of its filled states, over all its element's atoms, and its marks are the means around their 10% and 90% points. Its count includes its share of the bonds, so a formally empty shell has one too.", "Energies are from the Fermi level, and states are counted down to −17 eV. A shell may have gaps between its marks, so its centre is a mean and needn't be a level. Weight in a distant band can pull a mark far out, and the centre too.", "Densities of states are of both spins, and are converged to about 5%, except beside narrow peaks and in dips. Those at the Fermi level are averaged over about 0.1 eV, so beside a steep edge they take in its tail.", "The rest of the states lies in shells that aren't named, such as most elements' outer s, or in no orbital, as between the atoms. Most metals' empty p shells aren't projected on, so their neighbours' counts and shares take in part of that weight.", "The remaining notes are on the crystal's structure and ground state.", "r²SCAN puts the magnetic metals Cr, Fe and Co too low in energy beside many of their compounds, so one that has been made can seem unstable, most of all where that element is among its competing phases.", "r²SCAN can give a metal moments that are too large, or that the real one lacks, and can choose the wrong order."], "structure": {"cell": {"a": 10.839}, "sites": [["Cr", "16e", 0.342, 0.342, 0.342], ["Al", "4a", 0, 0, 0], ["Al", "24f", 0.3095, 0, 0], ["Al", "24g", 0.5584, 0.25, 0.25], ["Si", "16e", 0.1275, 0.1275, 0.1275]], "relaxed_in": "r²SCAN", "starting_structure": "a calculated one from the Materials Project"}, "values": {"filled_shells": {"Cr 3d": {"electrons_per_atom": 5.6, "centre_eV": -2.18, "lower_mark_eV": -5.1, "upper_mark_eV": -0.6}, "Al 3p": {"electrons_per_atom": 2.0, "centre_eV": -4.38, "lower_mark_eV": -9.3, "upper_mark_eV": -1.2}, "Si 3p": {"electrons_per_atom": 2.8, "centre_eV": -4.3, "lower_mark_eV": -7.6, "upper_mark_eV": -1.6}}, "states_at_the_fermi_level_per_eV_per_atom": 0.18, "mean_states_per_eV_per_atom_in_ranges_from_the_fermi_level": {"−1.5 to 0 eV": 0.42, "−0.3 to 0 eV": 0.23, "0 to 0.3 eV": 0.3, "0 to 1.5 eV": 0.52}, "shares_at_the_fermi_level_percent": {"Cr 3d": 43, "Al 3p": 31, "Si 3p": 7, "the rest": 19}, "states_at_the_fermi_level_per_eV_per_atom_of_its_element": {"Cr 3d": 0.41, "Al 3p": 0.09, "Si 3p": 0.071}}, "ground_state": {"method": "r²SCAN", "program": "our DFT code", "energy_above_hull_meV_per_atom": 29, "magnetic_order": "ferromagnetic"}, "notes_on_the_results": {"notes": ["Within 1.5 eV of the Fermi level the density of states, per eV and atom and averaged over about 0.1 eV, is highest (0.77) at +0.90 eV. Within 1.5 eV of the Fermi level it is lowest (0.18) at +0.05 eV."]}, "run_times": {"this_property": ["Our DFT code, r²SCAN single point with density of states (21 atoms, 6×6×6 k-mesh, 11×11×11 k-mesh for the density of states, spin-polarised): 43 s on 16 vCPUs (AMD EPYC)."]}}